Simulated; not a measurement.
{"formula": "ScZrZn6", "space_group": "P-6m2", "property": "electric field gradients and quadrupole couplings", "method": {"name": "r²SCAN", "program": "dft", "known_error": "In our tests on 74 crystals, 83 quadrupole couplings of various elements lay typically 10% from the measured ones, and within 25% four times in five, though small ones can be far off."}, "notes": ["The gradients are for atoms at rest. Vzz is the tensor's principal value of largest size. A coupling is the size of eQVzz/h, for the isotope's tabulated quadrupole moment Q (Stone, IAEA, INDC(NDS)-0833, 2021). A site's number counts its element's sites in the structure's order."], "caution": "Some of these results are doubtful; see the notes after them.", "values": {"sites": {"Sc": {"Vzz_1e21_V_per_m2": 1.11, "asymmetry": 0.0, "Vzz_axis": "along c", "isotope": "45Sc", "quadrupole_coupling_size_MHz": 5.91, "highest_NQR_line_MHz": 1.27}, "Zr": {"Vzz_1e21_V_per_m2": 5.34, "asymmetry": 0.0, "isotope": "91Zr", "quadrupole_coupling_size_MHz": 22.7, "highest_NQR_line_MHz": 6.81}, "Zn1": {"Vzz_1e21_V_per_m2": 3.34, "asymmetry": 0.03, "isotope": "67Zn", "quadrupole_coupling_size_MHz": 9.84, "highest_NQR_line_MHz": 2.95}, "Zn2": {"Vzz_1e21_V_per_m2": -4.8, "asymmetry": 0.84, "isotope": "67Zn", "quadrupole_coupling_size_MHz": 14.2, "highest_NQR_line_MHz": 3.84}}}, "structure": {"cell": {"a": 5.841, "c": 4.34}, "sites": [["Sc", "1a", 0, 0, 0], ["Zr", "1d", "1/3", "2/3", 0.5], ["Zn", "3j", 0.51, 0.49, 0], ["Zn", "3k", 0.8253, 0.1747, 0.5]], "relaxed_in": "r²SCAN", "starting_structure": "a calculated one from the Alexandria database"}, "ground_state": {"method": "r²SCAN", "program": "dft", "energy_above_hull_meV_per_atom": 15, "magnetic_order": "none"}, "notes_on_the_results": {"notes": ["At Zr, Zn1 and Zn2, a coarser mesh of k-points may change the gradient by up to a quarter, or by 0.04 × 10²¹ V/m² where it is small.", "Where the asymmetry is near 1, Vzz's sign and axis say little."]}, "run_times": {"this_property": ["r²SCAN single point with electric field gradients (8 atoms, 3,724 k-points): 21 s on 16 vCPUs (AMD EPYC).", "r²SCAN single point with electric field gradients (8 atoms, 1,815 k-points): 41 s on 4 vCPUs (AMD EPYC).", "Together these used 8.3 vCPU-minutes."]}}